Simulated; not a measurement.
{"formula": "Sr3In2Ge", "space_group": "Cmcm", "property": "Bader charges", "method": {"name": "r²SCAN, with Bader's analysis of the density", "program": "our DFT code", "known_error": "In our tests on over 100 crystals, our DFT code's and VASP's mean charges of an element differed by 0.01 e in the median, and by about 0.3 e at most, in perchlorates, where our DFT code's match a calculation with all the electrons."}, "notes": ["A Bader charge is not an oxidation state: in a salt it's usually smaller, and in an alloy it also counts how the atoms share the space.", "Our own script averages the atoms' charges, and gives any maximum of the density on a bond between two like atoms of a non-metal or metalloid to those atoms.", "Electrons between the atoms, as in an electride, count as an atom's unless the density has a maximum there."], "structure": {"cell": {"a": 4.738, "b": 12.307, "c": 13.867}, "sites": [["Sr", "4c", 0, 0.1457, 0.25], ["Sr", "8f", 0, 0.137, 0.5949], ["In", "8f", 0, 0.4264, 0.586], ["Ge", "4c", 0, 0.4358, 0.25]], "relaxed_in": "r²SCAN", "starting_structure": "a calculated one, made by putting other elements into a structure from the Materials Project or the Crystallography Open Database and relaxing it with the learned potential PET-OMat"}, "values": {"mean_charges_e": {"Sr": 1.33, "In": -1.17, "Ge": -1.65}, "mean_basin_volumes_Å3": {"Sr": 23.1, "In": 45.6, "Ge": 41.8}}, "ground_state": {"method": "r²SCAN", "program": "our DFT code", "energy_above_hull_meV_per_atom": 18, "magnetic_order": "none"}, "run_times": {"this_property": ["Our DFT code, r²SCAN single point with Bader charges (12 atoms, 288 k-points): 16 s on 16 vCPUs (AMD EPYC)."]}}